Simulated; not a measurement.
{"material": "amorphous SiO₂/largely crystalline HfO₂ with an oxide layer of 75% Ge and 25% B", "family": "dipole layers between amorphous silica and largely crystalline hafnia", "design": {"dopant": "Ge", "codopant": "B", "share": 25}, "added_cations_1e14_per_cm2": {"B": 1.81, "Ge": 5.44}, "method": "Learned potentials made this structure. NEP89 quenched the two films, and PET-MAD relaxed them, and then, with every mass set to 25 u, melted the middle of the stack at 5000 K, held it at 3200 K for 4.5 ps, cooled it to 1400 K in 9 ps and then to 100 K, and relaxed it. r²SCAN at 500 eV (PAW, Γ point, dipole correction) then relaxed it for up to 12 steps, towards 0.12 eV/Å. Atoms tagged 0 stayed where the potentials put them, and those tagged 2 moved as one body. The undoped stacks' and crystalline oxides' values were calculated beforehand in the DFT code, with the same PAW files. A threshold shift is the vacuum step of a blank, which is the same stack with a layer of HfO₂, less this stack's.", "check_against_measurements": "This method missed its check: for six elements, differences between mean shifts were 0.32 V off, where 0.25 was allowed and predicting no change gives 0.44. That supports a large change's direction, and not its size. The other quantities are unchecked. No measured shift was compared for B. No measured shift was compared for Ge.", "limits": "There is no silicon channel, gate metal or fixed charge, and the layer was put at the interface by hand. The potentials have no explicit long-range electrostatics. PET-MAD's energies favour large dipoles more than r²SCAN's do, so it probably exaggerates differences between layers. The slab's free faces can set its gap. The melt's height is fixed by an assumed volume for each oxide, which the added thickness mostly repeats.", "note": "This is one small glass. Its step scatters from glass to glass by 0.6 to 1.2 V, depending on the layer, so only the mean of many is a prediction. A state's shares are as the DFT code divides it among the atoms, and another division would give other shares.", "zero_of_the_shifts": "The blank only adds HfO₂ to HfO₂, which should shift nothing, yet its vacuum step lies 0.26 ± 0.05 V from that of the stack with no layer, for an unknown cause. So the zero of these shifts is unsure by about that much, and those from the blank were mostly more negative than the measured ones. This layer's mean shift is negative from the blank and positive from the stack with no layer, so the calculation doesn't show which way it moves a threshold.", "threshold_shift_of_all_cells_V": {"mean": -0.161, "standard_error": 0.087, "cells": 124, "mean_from_the_stack_with_no_layer": 0.099}, "r2SCAN": {"vacuum_step_hafnia_less_silica_eV": 0.303, "slab_gap_eV": 1.73, "highest_filled_state_shares": {"Si": 0.0, "O": 0.95, "Hf": 0.05, "Ge": 0.0, "B": 0.0}, "lowest_empty_state_shares": {"Si": 0.03, "O": 0.55, "Hf": 0.0, "Ge": 0.42, "B": 0.0}, "threshold_shift_V": -2.278, "largest_force_left_eV_per_angstrom": 0.1, "dopants": {"B": {"effective_coordination_number": 2.93, "oxygen_bond_angstrom": 1.368, "share_of_its_oxygens_on_Si": 0.33, "share_of_its_oxygens_on_Hf": 0.17}, "Ge": {"effective_coordination_number": 3.89, "oxygen_bond_angstrom": 1.759, "share_of_its_oxygens_on_Si": 0.32, "share_of_its_oxygens_on_Hf": 0.5}}, "Si_O_Si_bridges": 43, "oxygens_on_one_Si": 10, "O_O_bonds": 0}, "structure_from_the_learned_potentials": {"cell_angstrom": [10.5, 10.5, 29.0], "elements": "Si Si O O O Si O Si Si O O Si O O Si O O O O O O Si O O Si Si Si Si O O O Si O O O O Si O Si O O O O O Si O O O Si O O Si O Si O O Si O O O Si O Si O O O O O Si O Si O O O O Hf O Hf O Hf O O Hf O Hf Hf O O Hf O O O Hf O Hf O Hf O O O Hf O Hf O Hf Hf O Hf O O O O O O O O O O O O Hf O O O O Hf Hf O O Hf O O O Hf Hf Hf O Hf O O Hf O O O Ge O Ge O O O Ge O O Ge O O O Ge O B O O Ge O O B O", "tags": "01101100010001111011011010111101100111011111110010010011101000001100010021211111222212222112121221111122111221211121212122121212122221222111221111111111111111111111111", "positions_angstrom": [[5.265, 9.789, 6.201], [7.607, 5.732, 9.254], [0.541, 9.478, 14.137], [4.364, 3.748, 6.606], [8.613, 5.036, 10.359], [0.51, 10.318, 12.791], [2.082, 4.79, 7.257], [4.171, 7.804, 8.215], [0.012, 1.104, 6.928], [4.502, 10.404, 11.514], [4.382, 6.175, 7.934], [0.307, 8.926, 5.937], [2.952, 1.602, 7.411], [9.439, 3.32, 13.958], [9.801, 8.014, 11.27], [6.708, 3.199, 13.442], [6.719, 5.824, 12.859], [5.263, 8.869, 7.579], [9.046, 2.403, 10.09], [8.064, 1.232, 14.906], [6.665, 4.502, 8.727], [4.494, 8.786, 11.246], [1.761, 2.929, 9.162], [0.81, 10.486, 6.04], [9.491, 1.756, 14.395], [8.231, 9.89, 6.174], [1.442, 6.178, 12.555], [6.95, 7.063, 11.828], [0.511, 6.955, 11.476], [1.545, 2.959, 13.721], [0.596, 0.721, 8.426], [5.98, 4.651, 13.718], [2.106, 3.531, 16.448], [3.448, 6.298, 5.565], [4.139, 8.991, 5.275], [8.449, 7.63, 12.094], [3.186, 0.875, 11.449], [6.37, 2.889, 10.828], [2.056, 1.378, 8.744], [3.127, 8.19, 11.873], [9.368, 8.119, 9.734], [1.965, 0.383, 12.36], [6.75, 6.669, 10.251], [2.408, 5.107, 11.762], [9.778, 3.946, 10.178], [3.471, 2.447, 11.722], [1.498, 8.148, 5.146], [10.365, 4.466, 8.733], [0.276, 3.816, 13.175], [6.758, 9.815, 5.515], [2.825, 8.132, 7.356], [5.637, 3.588, 9.557], [8.307, 6.558, 8.026], [2.994, 7.885, 5.749], [4.285, 8.208, 9.752], [2.786, 0.6, 9.899], [3.666, 4.078, 11.732], [8.932, 0.849, 6.565], [10.346, 9.488, 11.586], [9.318, 9.075, 5.247], [3.603, 5.219, 6.826], [0.397, 2.699, 6.818], [4.455, 2.186, 7.213], [5.073, 0.924, 6.376], [4.43, 4.366, 10.296], [0.103, 3.731, 11.539], [5.297, 2.321, 8.612], [10.45, 8.149, 7.355], [1.056, 3.74, 7.926], [5.816, 8.213, 11.992], [9.045, 8.014, 8.184], [8.076, 9.159, 7.607], [2.135, 5.685, 23.794], [2.463, 0.719, 15.569], [9.131, 5.685, 23.791], [0.758, 9.956, 16.089], [5.713, 9.847, 20.244], [3.943, 5.9, 19.688], [9.136, 1.847, 20.179], [7.472, 0.598, 19.691], [9.124, 2.875, 23.85], [2.13, 0.434, 23.8], [0.382, 1.726, 23.428], [0.386, 0.473, 21.845], [9.101, 3.274, 18.736], [9.137, 9.564, 22.331], [9.136, 0.436, 23.802], [0.381, 3.199, 22.042], [3.883, 6.974, 23.427], [7.666, 1.91, 18.129], [7.43, 9.44, 18.387], [5.632, 8.124, 23.854], [7.186, 5.809, 19.621], [5.628, 0.434, 23.787], [2.248, 8.596, 18.657], [7.391, 0.467, 21.844], [2.134, 4.312, 22.323], [8.748, 7.127, 19.369], [2.357, 4.541, 20.036], [2.065, 1.88, 20.044], [5.774, 2.947, 18.124], [9.021, 4.689, 20.237], [9.128, 4.31, 22.325], [7.369, 5.721, 21.845], [0.244, 6.155, 19.71], [3.873, 0.891, 19.788], [5.116, 9.636, 16.286], [5.626, 4.314, 22.327], [2.135, 2.876, 23.851], [1.111, 10.296, 18.073], [2.133, 8.127, 23.853], [3.614, 8.998, 14.003], [2.084, 9.818, 20.294], [5.565, 4.539, 20.17], [7.387, 8.445, 22.042], [4.649, 4.852, 17.758], [5.628, 5.682, 23.805], [9.334, 9.776, 19.942], [3.871, 0.465, 21.839], [0.055, 1.509, 15.586], [5.634, 9.556, 22.324], [5.625, 2.875, 23.851], [2.153, 7.002, 19.971], [3.884, 8.441, 22.034], [5.525, 1.528, 16.647], [3.878, 1.725, 23.421], [1.937, 3.305, 18.467], [3.88, 3.189, 22.026], [5.651, 7.139, 20.018], [7.382, 6.974, 23.429], [0.386, 8.445, 22.032], [0.387, 5.722, 21.84], [7.375, 3.195, 22.032], [0.445, 0.734, 19.732], [0.386, 6.978, 23.423], [2.134, 9.562, 22.325], [3.887, 5.718, 21.843], [5.559, 8.614, 18.593], [5.763, 1.79, 19.789], [2.276, 8.595, 16.456], [7.378, 1.728, 23.423], [9.138, 8.124, 23.854], [3.798, 2.445, 18.413], [0.262, 4.726, 18.361], [5.422, 5.951, 16.606], [3.916, 9.901, 18.489], [3.839, 8.551, 15.667], [4.496, 6.949, 15.51], [0.427, 5.365, 13.515], [6.04, 4.858, 15.321], [6.704, 1.512, 13.862], [3.895, 7.378, 18.19], [0.252, 2.198, 18.245], [1.796, 2.273, 15.354], [7.38, 0.822, 12.288], [9.533, 9.209, 16.804], [5.365, 0.63, 14.447], [7.764, 1.998, 11.138], [6.532, 6.911, 17.58], [5.293, 0.485, 15.866], [7.391, 4.385, 18.181], [2.196, 7.094, 13.658], [9.148, 8.657, 18.438], [4.508, 4.475, 13.056], [9.997, 1.086, 13.0], [2.969, 8.115, 13.22], [0.334, 7.814, 18.518]]}, "structure_after_r2SCAN": {"cell_angstrom": [10.5, 10.5, 29.0], "elements": "Si Si O O O Si O Si Si O O Si O O Si O O O O O O Si O O Si Si Si Si O O O Si O O O O Si O Si O O O O O Si O O O Si O O Si O Si O O Si O O O Si O Si O O O O O Si O Si O O O O Hf O Hf O Hf O O Hf O Hf Hf O O Hf O O O Hf O Hf O Hf O O O Hf O Hf O Hf Hf O Hf O O O O O O O O O O O O Hf O O O O Hf Hf O O Hf O O O Hf Hf Hf O Hf O O Hf O O O Ge O Ge O O O Ge O O Ge O O O Ge O B O O Ge O O B O", "tags": "01101100010001111011011010111101100111011111110010010011101000001100010021211111222212222112121221111122111221211121212122121212122221222111221111111111111111111111111", "positions_angstrom": [[5.265, 9.789, 6.201], [7.612, 5.726, 9.258], [0.667, 9.464, 14.194], [4.364, 3.748, 6.606], [8.634, 5.062, 10.363], [0.587, 10.293, 12.851], [2.082, 4.79, 7.257], [4.171, 7.804, 8.215], [0.012, 1.104, 6.928], [4.531, 10.418, 11.483], [4.382, 6.175, 7.934], [0.307, 8.926, 5.937], [2.952, 1.602, 7.411], [9.512, 3.298, 13.991], [9.854, 8.019, 11.266], [6.848, 3.241, 13.414], [6.761, 5.852, 12.831], [5.263, 8.869, 7.579], [9.02, 2.448, 10.122], [8.15, 1.247, 14.961], [6.665, 4.502, 8.727], [4.523, 8.8, 11.245], [1.768, 2.931, 9.15], [0.81, 10.486, 6.04], [9.589, 1.742, 14.458], [8.231, 9.89, 6.174], [1.477, 6.182, 12.569], [6.989, 7.09, 11.813], [0.548, 6.935, 11.461], [1.609, 2.987, 13.74], [0.596, 0.721, 8.426], [6.07, 4.677, 13.721], [2.308, 3.543, 16.449], [3.448, 6.298, 5.565], [4.139, 8.991, 5.275], [8.49, 7.644, 12.068], [3.215, 0.885, 11.455], [6.358, 2.879, 10.829], [2.056, 1.378, 8.744], [3.173, 8.195, 11.894], [9.413, 8.151, 9.724], [2.02, 0.388, 12.387], [6.772, 6.69, 10.236], [2.456, 5.106, 11.801], [9.791, 3.958, 10.197], [3.502, 2.457, 11.716], [1.498, 8.148, 5.146], [10.365, 4.466, 8.733], [0.327, 3.817, 13.192], [6.758, 9.815, 5.515], [2.825, 8.132, 7.356], [5.639, 3.585, 9.566], [8.307, 6.558, 8.026], [2.994, 7.885, 5.749], [4.288, 8.214, 9.747], [2.776, 0.612, 9.909], [3.715, 4.08, 11.757], [8.932, 0.849, 6.565], [10.427, 9.466, 11.636], [9.318, 9.075, 5.247], [3.603, 5.219, 6.826], [0.397, 2.699, 6.818], [4.455, 2.186, 7.213], [5.073, 0.924, 6.376], [4.438, 4.379, 10.295], [0.131, 3.74, 11.547], [5.297, 2.321, 8.612], [10.45, 8.149, 7.355], [1.056, 3.74, 7.926], [5.863, 8.244, 11.962], [9.045, 8.014, 8.184], [8.076, 9.159, 7.607], [2.444, 5.742, 23.854], [2.606, 0.754, 15.555], [9.439, 5.742, 23.85], [0.954, 9.963, 16.156], [5.998, 9.901, 20.29], [4.23, 5.958, 19.75], [9.427, 1.896, 20.224], [7.755, 0.641, 19.75], [9.432, 2.933, 23.91], [2.438, 0.492, 23.86], [0.69, 1.784, 23.488], [0.694, 0.53, 21.904], [9.395, 3.315, 18.786], [9.446, 9.621, 22.39], [9.444, 0.493, 23.862], [0.69, 3.256, 22.102], [4.191, 7.032, 23.486], [7.951, 1.943, 18.178], [7.718, 9.474, 18.454], [5.941, 8.182, 23.913], [7.485, 5.833, 19.706], [5.937, 0.492, 23.846], [2.529, 8.655, 18.725], [7.699, 0.525, 21.904], [2.442, 4.37, 22.383], [9.03, 7.144, 19.409], [2.636, 4.612, 20.073], [2.348, 1.952, 20.078], [6.059, 2.991, 18.195], [9.332, 4.731, 20.288], [9.437, 4.367, 22.384], [7.677, 5.778, 21.904], [0.564, 6.18, 19.771], [4.158, 0.938, 19.848], [5.297, 9.689, 16.287], [5.934, 4.372, 22.387], [2.444, 2.934, 23.911], [1.338, 10.328, 18.114], [2.441, 8.184, 23.912], [3.732, 8.962, 14.018], [2.389, 9.899, 20.339], [5.854, 4.588, 20.217], [7.696, 8.502, 22.101], [4.888, 4.899, 17.805], [5.937, 5.74, 23.865], [9.627, 9.818, 20.002], [4.179, 0.523, 21.899], [0.173, 1.519, 15.636], [5.942, 9.614, 22.383], [5.934, 2.932, 23.911], [2.462, 7.079, 20.052], [4.192, 8.499, 22.093], [5.777, 1.568, 16.683], [4.186, 1.783, 23.48], [2.233, 3.353, 18.504], [4.188, 3.246, 22.085], [5.956, 7.185, 20.047], [7.691, 7.032, 23.488], [0.694, 8.502, 22.091], [0.696, 5.78, 21.899], [7.684, 3.252, 22.092], [0.732, 0.795, 19.793], [0.694, 7.036, 23.482], [2.443, 9.62, 22.385], [4.196, 5.776, 21.902], [5.843, 8.656, 18.638], [6.054, 1.843, 19.844], [2.493, 8.629, 16.508], [7.687, 1.786, 23.482], [9.446, 8.182, 23.914], [4.088, 2.486, 18.456], [0.564, 4.776, 18.408], [5.632, 6.004, 16.642], [4.205, 9.958, 18.535], [4.036, 8.583, 15.692], [4.694, 6.988, 15.535], [0.448, 5.373, 13.51], [6.177, 4.887, 15.315], [6.793, 1.565, 13.934], [4.169, 7.432, 18.234], [0.546, 2.246, 18.284], [1.914, 2.299, 15.373], [7.411, 0.854, 12.349], [9.773, 9.159, 16.854], [5.412, 0.738, 14.485], [7.778, 2.086, 11.25], [6.774, 6.968, 17.553], [5.445, 0.547, 15.911], [7.673, 4.428, 18.244], [2.245, 7.089, 13.669], [9.429, 8.68, 18.518], [4.597, 4.451, 13.062], [10.064, 1.048, 13.067], [3.043, 8.1, 13.251], [0.626, 7.859, 18.617]]}, "run_times": ["melt and quench of 2 cells with the learned potential PET-MAD, 64 runs (167 atoms): 2,628 to 5,734 s each on 4 vCPUs (AMD EPYC, Intel Xeon).", "r²SCAN relaxation, 127 runs (167 atoms): 89 to 947 s each on 16 vCPUs (AMD EPYC, Intel Xeon).", "HSE06 single point, 4 runs (167 atoms): 550 to 1,149 s each on 16 vCPUs (AMD EPYC, Intel Xeon)."]}